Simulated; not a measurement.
{"series": "A dangling bond takes a halogen from a molecule (the etchant: CHF₃; the atom's end groups: none; the atom's bonds to the solid: 3)", "what_changes": "the surface and its site", "about": "These values are gathered from the members' own records, and the series may have further members that aren't given here. A pair of members is compared in the methods that have both. The methods disagree on it if two put it in opposite orders, each by more than any stated margin, and it's otherwise too close to tell if one is within that margin. Signs are counted likewise. A percentage is null where the mean size is within the margin. Agreement between methods doesn't show that they're right.", "quantities": [{"quantity": "the barrier from the lowest earlier minimum on the surface to the saddle, in eV", "methods_and_checks": ["Plane-wave PAW DFT on slabs in VASP 6.6.1, with no zero-point terms. A learned potential proposed the structures, r²SCAN+rVV10 converged them, and any other method is a single point on those. For five abstractions of H from silanes and germane by H or Br atoms in the gas, whose measured activation energies are 0.03 to 0.22 eV, r²SCAN+rVV10 and HSE06-D3(BJ) gave no barrier, and CCSD(T) on r²SCAN+rVV10's paths was 67% too low, so all missed our mark. These checks, and any counts of repeated searches, are from calculations in our DFT code, another code. The quickest 26 of 28 steps that were searched afresh in both codes had the same sort of outcome, though in one a search found only a part of the path. Their r²SCAN+rVV10 barriers and other energies differed by a mean 0.018 eV (under 2%), and by at most 0.05 eV but for two reaction energies (0.13 and 0.28 eV), whose searches probably found different products. The other 2 weren't compared. RPBE has no dispersion term, so can put a state that dispersion binds, as it does a large adsorbed molecule, far too high. The methods' agreement is therefore also counted without it. A value “on a cluster” is a hybrid's on the slab, corrected to the named method on a cluster that is cut from it, and so isn't independent of that hybrid's."], "members": [{"member": "4H-SiC(0001), with one H on each top Si atom; site 1; (*C)₃Si", "note": "Its own record lists a doubt.", "r²SCAN+rVV10": 0.97, "CCSD(T) on a cluster": 1.42, "HSE06-D3(BJ)": 1.19, "rev-vdW-DF2": 0.78, "RPBE": 0.99, "ωB97M-V on a cluster": 1.22}, {"member": "Ge(100)-(2×1), with one H on each dimer atom; site 1; (*Ge)₂(*GeH)Ge", "note": "Its own record lists a doubt.", "r²SCAN+rVV10": 1.43, "HSE06-D3(BJ)": 1.67, "rev-vdW-DF2": 1.23, "RPBE": 1.15, "ωB97M-V on a cluster": 1.88}, {"member": "Ge(110), with one H on each top Ge atom; site 1; (*Ge)(*GeH)₂Ge", "note": "Its own record lists a doubt.", "r²SCAN+rVV10": 1.38, "HSE06-D3(BJ)": 1.66, "rev-vdW-DF2": 1.22, "RPBE": 1.31, "ωB97M-V on a cluster": 1.84}, {"member": "Ge(111), with one H on each top Ge atom; site 1; (*Ge)₃Ge", "note": "Its own record lists a doubt.", "r²SCAN+rVV10": 1.39, "HSE06-D3(BJ)": 1.63, "rev-vdW-DF2": 1.19, "RPBE": 1.17, "ωB97M-V on a cluster": 1.83}, {"member": "Si(100)-(2×1), with one Cl on each dimer atom; site 1; (*Si)₂(*SiCl)Si", "note": "Its own record lists a doubt.", "r²SCAN+rVV10": 0.91, "HSE06-D3(BJ)": 1.18, "rev-vdW-DF2": 0.74, "RPBE": 0.92}, {"member": "Si(100)-(2×1), with one H on each dimer atom; site 1; (*Si)₂(*SiH)Si", "note": "Its own record lists a doubt.", "r²SCAN+rVV10": 1.18, "CCSD(T) on a cluster": 1.68, "HSE06-D3(BJ)": 1.44, "rev-vdW-DF2": 0.98, "RPBE": 1.0, "ωB97M-V on a cluster": 1.52}, {"member": "Si(110), with one H on each top Si atom; site 1; (*Si)(*SiH)₂Si", "note": "Its own record lists a doubt.", "r²SCAN+rVV10": 1.15, "CCSD(T) on a cluster": 1.67, "HSE06-D3(BJ)": 1.44, "rev-vdW-DF2": 0.97, "RPBE": 1.08, "ωB97M-V on a cluster": 1.49}, {"member": "Si(111), with one H on each top Si atom; site 1; (*Si)₃Si", "note": "Its own record lists a doubt.", "r²SCAN+rVV10": 1.14, "CCSD(T) on a cluster": 1.69, "HSE06-D3(BJ)": 1.43, "rev-vdW-DF2": 0.94, "RPBE": 1.03, "ωB97M-V on a cluster": 1.51}, {"member": "Si₀.₅Ge₀.₅(100)-(2×1), with one H on each dimer atom; site 1; (*Ge)₂(*SiH)Ge", "note": "Its own record lists a doubt.", "r²SCAN+rVV10": 1.43, "HSE06-D3(BJ)": 1.69, "rev-vdW-DF2": 1.23, "RPBE": 1.21, "ωB97M-V on a cluster": 1.88}], "agreement": {"margin": 0.03, "all methods but CCSD(T) on a cluster and RPBE and ωB97M-V on a cluster": {"on_each_member's_sign": {"agree": 9, "disagree": 0}, "on_each_pair's_order": {"agree": 28, "disagree": 0, "too_close_to_tell": 8}}, "all methods": {"on_each_member's_sign": {"agree": 9, "disagree": 0}, "on_each_pair's_order": {"agree": 26, "disagree": 2, "too_close_to_tell": 8}}, "HSE06-D3(BJ) against r²SCAN+rVV10": {"on_each_member's_sign": {"agree": 9, "disagree": 0}, "on_each_pair's_order": {"agree": 28, "disagree": 0, "too_close_to_tell": 8}, "mean_difference": 0.261, "mean_absolute_difference_as_percent_of_the_mean_size": 21.4, "mean_absolute_difference_in_changes_between_members_as_percent_of_their_mean_size": 12.4}, "rev-vdW-DF2 against r²SCAN+rVV10": {"on_each_member's_sign": {"agree": 9, "disagree": 0}, "on_each_pair's_order": {"agree": 30, "disagree": 0, "too_close_to_tell": 6}, "mean_difference": -0.189, "mean_absolute_difference_as_percent_of_the_mean_size": 15.5, "mean_absolute_difference_in_changes_between_members_as_percent_of_their_mean_size": 7.2}, "RPBE against r²SCAN+rVV10": {"on_each_member's_sign": {"agree": 9, "disagree": 0}, "on_each_pair's_order": {"agree": 27, "disagree": 2, "too_close_to_tell": 7}, "mean_difference": -0.124, "mean_absolute_difference_as_percent_of_the_mean_size": 10.7, "mean_absolute_difference_in_changes_between_members_as_percent_of_their_mean_size": 54.9}, "ωB97M-V on a cluster against r²SCAN+rVV10": {"on_each_member's_sign": {"agree": 8, "disagree": 0}, "on_each_pair's_order": {"agree": 23, "disagree": 0, "too_close_to_tell": 5}, "mean_difference": 0.388, "mean_absolute_difference_as_percent_of_the_mean_size": 30.8, "mean_absolute_difference_in_changes_between_members_as_percent_of_their_mean_size": 43.3}, "CCSD(T) on a cluster against r²SCAN+rVV10": {"on_each_member's_sign": {"agree": 4, "disagree": 0}, "on_each_pair's_order": {"agree": 3, "disagree": 0, "too_close_to_tell": 3}, "mean_difference": 0.505, "mean_absolute_difference_as_percent_of_the_mean_size": 45.5, "mean_absolute_difference_in_changes_between_members_as_percent_of_their_mean_size": 50.0}}}, {"quantity": "the largest rise on the whole way from the reactants to the products, any desorption included, in eV", "methods_and_checks": ["Plane-wave PAW DFT on slabs in VASP 6.6.1, with no zero-point terms. A learned potential proposed the structures, r²SCAN+rVV10 converged them, and any other method is a single point on those. For five abstractions of H from silanes and germane by H or Br atoms in the gas, whose measured activation energies are 0.03 to 0.22 eV, r²SCAN+rVV10 and HSE06-D3(BJ) gave no barrier, and CCSD(T) on r²SCAN+rVV10's paths was 67% too low, so all missed our mark. These checks, and any counts of repeated searches, are from calculations in our DFT code, another code. The quickest 26 of 28 steps that were searched afresh in both codes had the same sort of outcome, though in one a search found only a part of the path. Their r²SCAN+rVV10 barriers and other energies differed by a mean 0.018 eV (under 2%), and by at most 0.05 eV but for two reaction energies (0.13 and 0.28 eV), whose searches probably found different products. The other 2 weren't compared. RPBE has no dispersion term, so can put a state that dispersion binds, as it does a large adsorbed molecule, far too high. The methods' agreement is therefore also counted without it. A value “on a cluster” is a hybrid's on the slab, corrected to the named method on a cluster that is cut from it, and so isn't independent of that hybrid's."], "members": [{"member": "4H-SiC(0001), with one H on each top Si atom; site 1; (*C)₃Si", "note": "Its own record lists a doubt.", "r²SCAN+rVV10": 0.97, "CCSD(T) on a cluster": 1.42, "HSE06-D3(BJ)": 1.19, "rev-vdW-DF2": 0.78, "RPBE": 1.06, "ωB97M-V on a cluster": 1.22}, {"member": "Ge(100)-(2×1), with one H on each dimer atom; site 1; (*Ge)₂(*GeH)Ge", "note": "Its own record lists a doubt.", "r²SCAN+rVV10": 1.43, "HSE06-D3(BJ)": 1.67, "rev-vdW-DF2": 1.23, "RPBE": 1.3, "ωB97M-V on a cluster": 1.88}, {"member": "Ge(110), with one H on each top Ge atom; site 1; (*Ge)(*GeH)₂Ge", "note": "Its own record lists a doubt.", "r²SCAN+rVV10": 1.38, "HSE06-D3(BJ)": 1.66, "rev-vdW-DF2": 1.22, "RPBE": 1.39, "ωB97M-V on a cluster": 1.84}, {"member": "Ge(111), with one H on each top Ge atom; site 1; (*Ge)₃Ge", "note": "Its own record lists a doubt.", "r²SCAN+rVV10": 1.39, "HSE06-D3(BJ)": 1.63, "rev-vdW-DF2": 1.19, "RPBE": 1.28, "ωB97M-V on a cluster": 1.83}, {"member": "Si(100)-(2×1), with one Cl on each dimer atom; site 1; (*Si)₂(*SiCl)Si", "note": "Its own record lists a doubt.", "r²SCAN+rVV10": 0.91, "HSE06-D3(BJ)": 1.18, "rev-vdW-DF2": 0.74, "RPBE": 1.03}, {"member": "Si(100)-(2×1), with one H on each dimer atom; site 1; (*Si)₂(*SiH)Si", "note": "Its own record lists a doubt.", "r²SCAN+rVV10": 1.18, "CCSD(T) on a cluster": 1.68, "HSE06-D3(BJ)": 1.44, "rev-vdW-DF2": 0.98, "RPBE": 1.17, "ωB97M-V on a cluster": 1.52}, {"member": "Si(110), with one H on each top Si atom; site 1; (*Si)(*SiH)₂Si", "note": "Its own record lists a doubt.", "r²SCAN+rVV10": 1.15, "CCSD(T) on a cluster": 1.67, "HSE06-D3(BJ)": 1.44, "rev-vdW-DF2": 0.97, "RPBE": 1.18, "ωB97M-V on a cluster": 1.49}, {"member": "Si(111), with one H on each top Si atom; site 1; (*Si)₃Si", "note": "Its own record lists a doubt.", "r²SCAN+rVV10": 1.14, "CCSD(T) on a cluster": 1.69, "HSE06-D3(BJ)": 1.43, "rev-vdW-DF2": 0.94, "RPBE": 1.13, "ωB97M-V on a cluster": 1.51}, {"member": "Si₀.₅Ge₀.₅(100)-(2×1), with one H on each dimer atom; site 1; (*Ge)₂(*SiH)Ge", "note": "Its own record lists a doubt.", "r²SCAN+rVV10": 1.43, "HSE06-D3(BJ)": 1.69, "rev-vdW-DF2": 1.23, "RPBE": 1.36, "ωB97M-V on a cluster": 1.88}], "agreement": {"margin": 0.03, "all methods but CCSD(T) on a cluster and RPBE and ωB97M-V on a cluster": {"on_each_member's_sign": {"agree": 9, "disagree": 0}, "on_each_pair's_order": {"agree": 28, "disagree": 0, "too_close_to_tell": 8}}, "all methods": {"on_each_member's_sign": {"agree": 9, "disagree": 0}, "on_each_pair's_order": {"agree": 27, "disagree": 1, "too_close_to_tell": 8}}, "HSE06-D3(BJ) against r²SCAN+rVV10": {"on_each_member's_sign": {"agree": 9, "disagree": 0}, "on_each_pair's_order": {"agree": 28, "disagree": 0, "too_close_to_tell": 8}, "mean_difference": 0.261, "mean_absolute_difference_as_percent_of_the_mean_size": 21.4, "mean_absolute_difference_in_changes_between_members_as_percent_of_their_mean_size": 12.4}, "rev-vdW-DF2 against r²SCAN+rVV10": {"on_each_member's_sign": {"agree": 9, "disagree": 0}, "on_each_pair's_order": {"agree": 30, "disagree": 0, "too_close_to_tell": 6}, "mean_difference": -0.189, "mean_absolute_difference_as_percent_of_the_mean_size": 15.5, "mean_absolute_difference_in_changes_between_members_as_percent_of_their_mean_size": 7.2}, "RPBE against r²SCAN+rVV10": {"on_each_member's_sign": {"agree": 9, "disagree": 0}, "on_each_pair's_order": {"agree": 28, "disagree": 1, "too_close_to_tell": 7}, "mean_difference": -0.00889, "mean_absolute_difference_as_percent_of_the_mean_size": 5.3, "mean_absolute_difference_in_changes_between_members_as_percent_of_their_mean_size": 43.4}, "ωB97M-V on a cluster against r²SCAN+rVV10": {"on_each_member's_sign": {"agree": 8, "disagree": 0}, "on_each_pair's_order": {"agree": 23, "disagree": 0, "too_close_to_tell": 5}, "mean_difference": 0.388, "mean_absolute_difference_as_percent_of_the_mean_size": 30.8, "mean_absolute_difference_in_changes_between_members_as_percent_of_their_mean_size": 43.3}, "CCSD(T) on a cluster against r²SCAN+rVV10": {"on_each_member's_sign": {"agree": 4, "disagree": 0}, "on_each_pair's_order": {"agree": 3, "disagree": 0, "too_close_to_tell": 3}, "mean_difference": 0.505, "mean_absolute_difference_as_percent_of_the_mean_size": 45.5, "mean_absolute_difference_in_changes_between_members_as_percent_of_their_mean_size": 50.0}}}, {"quantity": "the saddle's energy from the gas, in eV", "methods_and_checks": ["Plane-wave PAW DFT on slabs in VASP 6.6.1, with no zero-point terms. A learned potential proposed the structures, r²SCAN+rVV10 converged them, and any other method is a single point on those. For five abstractions of H from silanes and germane by H or Br atoms in the gas, whose measured activation energies are 0.03 to 0.22 eV, r²SCAN+rVV10 and HSE06-D3(BJ) gave no barrier, and CCSD(T) on r²SCAN+rVV10's paths was 67% too low, so all missed our mark. These checks, and any counts of repeated searches, are from calculations in our DFT code, another code. The quickest 26 of 28 steps that were searched afresh in both codes had the same sort of outcome, though in one a search found only a part of the path. Their r²SCAN+rVV10 barriers and other energies differed by a mean 0.018 eV (under 2%), and by at most 0.05 eV but for two reaction energies (0.13 and 0.28 eV), whose searches probably found different products. The other 2 weren't compared. RPBE has no dispersion term, so can put a state that dispersion binds, as it does a large adsorbed molecule, far too high. The methods' agreement is therefore also counted without it. A value “on a cluster” is a hybrid's on the slab, corrected to the named method on a cluster that is cut from it, and so isn't independent of that hybrid's."], "members": [{"member": "4H-SiC(0001), with one H on each top Si atom; site 1; (*C)₃Si", "note": "Its own record lists a doubt.", "r²SCAN+rVV10": 0.83, "CCSD(T) on a cluster": 1.3, "HSE06-D3(BJ)": 1.05, "rev-vdW-DF2": 0.65, "RPBE": 1.06, "ωB97M-V on a cluster": 1.09}, {"member": "Ge(100)-(2×1), with one H on each dimer atom; site 1; (*Ge)₂(*GeH)Ge", "note": "Its own record lists a doubt.", "r²SCAN+rVV10": 1.22, "HSE06-D3(BJ)": 1.5, "rev-vdW-DF2": 1.05, "RPBE": 1.3, "ωB97M-V on a cluster": 1.7}, {"member": "Ge(110), with one H on each top Ge atom; site 1; (*Ge)(*GeH)₂Ge", "note": "Its own record lists a doubt.", "r²SCAN+rVV10": 1.2, "HSE06-D3(BJ)": 1.49, "rev-vdW-DF2": 1.05, "RPBE": 1.39, "ωB97M-V on a cluster": 1.69}, {"member": "Ge(111), with one H on each top Ge atom; site 1; (*Ge)₃Ge", "note": "Its own record lists a doubt.", "r²SCAN+rVV10": 1.23, "HSE06-D3(BJ)": 1.51, "rev-vdW-DF2": 1.06, "RPBE": 1.28, "ωB97M-V on a cluster": 1.71}, {"member": "Si(100)-(2×1), with one Cl on each dimer atom; site 1; (*Si)₂(*SiCl)Si", "note": "Its own record lists a doubt.", "r²SCAN+rVV10": 0.71, "HSE06-D3(BJ)": 1.01, "rev-vdW-DF2": 0.57, "RPBE": 1.03}, {"member": "Si(100)-(2×1), with one H on each dimer atom; site 1; (*Si)₂(*SiH)Si", "note": "Its own record lists a doubt.", "r²SCAN+rVV10": 0.98, "CCSD(T) on a cluster": 1.53, "HSE06-D3(BJ)": 1.28, "rev-vdW-DF2": 0.8, "RPBE": 1.17, "ωB97M-V on a cluster": 1.37}, {"member": "Si(110), with one H on each top Si atom; site 1; (*Si)(*SiH)₂Si", "note": "Its own record lists a doubt.", "r²SCAN+rVV10": 0.97, "CCSD(T) on a cluster": 1.53, "HSE06-D3(BJ)": 1.27, "rev-vdW-DF2": 0.8, "RPBE": 1.18, "ωB97M-V on a cluster": 1.35}, {"member": "Si(111), with one H on each top Si atom; site 1; (*Si)₃Si", "note": "Its own record lists a doubt.", "r²SCAN+rVV10": 0.99, "CCSD(T) on a cluster": 1.56, "HSE06-D3(BJ)": 1.29, "rev-vdW-DF2": 0.81, "RPBE": 1.13, "ωB97M-V on a cluster": 1.38}, {"member": "Si₀.₅Ge₀.₅(100)-(2×1), with one H on each dimer atom; site 1; (*Ge)₂(*SiH)Ge", "note": "Its own record lists a doubt.", "r²SCAN+rVV10": 1.21, "HSE06-D3(BJ)": 1.51, "rev-vdW-DF2": 1.04, "RPBE": 1.36, "ωB97M-V on a cluster": 1.71}], "agreement": {"margin": 0.03, "all methods but CCSD(T) on a cluster and RPBE and ωB97M-V on a cluster": {"on_each_member's_sign": {"agree": 9, "disagree": 0}, "on_each_pair's_order": {"agree": 27, "disagree": 0, "too_close_to_tell": 9}}, "all methods": {"on_each_member's_sign": {"agree": 9, "disagree": 0}, "on_each_pair's_order": {"agree": 26, "disagree": 0, "too_close_to_tell": 10}}, "HSE06-D3(BJ) against r²SCAN+rVV10": {"on_each_member's_sign": {"agree": 9, "disagree": 0}, "on_each_pair's_order": {"agree": 27, "disagree": 0, "too_close_to_tell": 9}, "mean_difference": 0.286, "mean_absolute_difference_as_percent_of_the_mean_size": 27.5, "mean_absolute_difference_in_changes_between_members_as_percent_of_their_mean_size": 10.9}, "rev-vdW-DF2 against r²SCAN+rVV10": {"on_each_member's_sign": {"agree": 9, "disagree": 0}, "on_each_pair's_order": {"agree": 27, "disagree": 0, "too_close_to_tell": 9}, "mean_difference": -0.168, "mean_absolute_difference_as_percent_of_the_mean_size": 16.2, "mean_absolute_difference_in_changes_between_members_as_percent_of_their_mean_size": 6.8}, "RPBE against r²SCAN+rVV10": {"on_each_member's_sign": {"agree": 9, "disagree": 0}, "on_each_pair's_order": {"agree": 26, "disagree": 0, "too_close_to_tell": 10}, "mean_difference": 0.173, "mean_absolute_difference_as_percent_of_the_mean_size": 16.7, "mean_absolute_difference_in_changes_between_members_as_percent_of_their_mean_size": 43.3}, "ωB97M-V on a cluster against r²SCAN+rVV10": {"on_each_member's_sign": {"agree": 8, "disagree": 0}, "on_each_pair's_order": {"agree": 19, "disagree": 0, "too_close_to_tell": 9}, "mean_difference": 0.421, "mean_absolute_difference_as_percent_of_the_mean_size": 39.0, "mean_absolute_difference_in_changes_between_members_as_percent_of_their_mean_size": 52.3}, "CCSD(T) on a cluster against r²SCAN+rVV10": {"on_each_member's_sign": {"agree": 4, "disagree": 0}, "on_each_pair's_order": {"agree": 3, "disagree": 0, "too_close_to_tell": 3}, "mean_difference": 0.538, "mean_absolute_difference_as_percent_of_the_mean_size": 57.0, "mean_absolute_difference_in_changes_between_members_as_percent_of_their_mean_size": 63.3}}}, {"quantity": "the adsorption energy, in eV", "methods_and_checks": ["Plane-wave PAW DFT on slabs in VASP 6.6.1, with no zero-point terms. A learned potential proposed the structures, r²SCAN+rVV10 converged them, and any other method is a single point on those. For five abstractions of H from silanes and germane by H or Br atoms in the gas, whose measured activation energies are 0.03 to 0.22 eV, r²SCAN+rVV10 and HSE06-D3(BJ) gave no barrier, and CCSD(T) on r²SCAN+rVV10's paths was 67% too low, so all missed our mark. These checks, and any counts of repeated searches, are from calculations in our DFT code, another code. The quickest 26 of 28 steps that were searched afresh in both codes had the same sort of outcome, though in one a search found only a part of the path. Their r²SCAN+rVV10 barriers and other energies differed by a mean 0.018 eV (under 2%), and by at most 0.05 eV but for two reaction energies (0.13 and 0.28 eV), whose searches probably found different products. The other 2 weren't compared. RPBE has no dispersion term, so can put a state that dispersion binds, as it does a large adsorbed molecule, far too high. The methods' agreement is therefore also counted without it. A value “on a cluster” is a hybrid's on the slab, corrected to the named method on a cluster that is cut from it, and so isn't independent of that hybrid's."], "members": [{"member": "4H-SiC(0001), with one H on each top Si atom; site 1; (*C)₃Si", "note": "Its own record lists a doubt.", "r²SCAN+rVV10": -0.14, "CCSD(T) on a cluster": -0.13, "HSE06-D3(BJ)": -0.14, "rev-vdW-DF2": -0.13, "RPBE": 0.07, "ωB97M-V on a cluster": -0.12}, {"member": "Ge(100)-(2×1), with one H on each dimer atom; site 1; (*Ge)₂(*GeH)Ge", "note": "Its own record lists a doubt.", "r²SCAN+rVV10": -0.21, "HSE06-D3(BJ)": -0.18, "rev-vdW-DF2": -0.18, "RPBE": 0.16, "ωB97M-V on a cluster": -0.17}, {"member": "Ge(110), with one H on each top Ge atom; site 1; (*Ge)(*GeH)₂Ge", "note": "Its own record lists a doubt.", "r²SCAN+rVV10": -0.18, "HSE06-D3(BJ)": -0.17, "rev-vdW-DF2": -0.17, "RPBE": 0.08, "ωB97M-V on a cluster": -0.15}, {"member": "Ge(111), with one H on each top Ge atom; site 1; (*Ge)₃Ge", "note": "Its own record lists a doubt.", "r²SCAN+rVV10": -0.15, "HSE06-D3(BJ)": -0.12, "rev-vdW-DF2": -0.13, "RPBE": 0.11, "ωB97M-V on a cluster": -0.12}, {"member": "Si(100)-(2×1), with one Cl on each dimer atom; site 1; (*Si)₂(*SiCl)Si", "note": "Its own record lists a doubt.", "r²SCAN+rVV10": -0.2, "CCSD(T) on a cluster": -0.15, "HSE06-D3(BJ)": -0.16, "rev-vdW-DF2": -0.17, "RPBE": 0.1, "ωB97M-V on a cluster": -0.15}, {"member": "Si(100)-(2×1), with one H on each dimer atom; site 1; (*Si)₂(*SiH)Si", "note": "Its own record lists a doubt.", "r²SCAN+rVV10": -0.21, "CCSD(T) on a cluster": -0.15, "HSE06-D3(BJ)": -0.17, "rev-vdW-DF2": -0.18, "RPBE": 0.16, "ωB97M-V on a cluster": -0.15}, {"member": "Si(110), with one H on each top Si atom; site 1; (*Si)(*SiH)₂Si", "note": "Its own record lists a doubt.", "r²SCAN+rVV10": -0.18, "CCSD(T) on a cluster": -0.15, "HSE06-D3(BJ)": -0.17, "rev-vdW-DF2": -0.17, "RPBE": 0.1, "ωB97M-V on a cluster": -0.14}, {"member": "Si(111), with one H on each top Si atom; site 1; (*Si)₃Si", "note": "Its own record lists a doubt.", "r²SCAN+rVV10": -0.15, "CCSD(T) on a cluster": -0.13, "HSE06-D3(BJ)": -0.14, "rev-vdW-DF2": -0.13, "RPBE": 0.1, "ωB97M-V on a cluster": -0.13}, {"member": "Si₀.₅Ge₀.₅(100)-(2×1), with one H on each dimer atom; site 1; (*Ge)₂(*SiH)Ge", "note": "Its own record lists a doubt.", "r²SCAN+rVV10": -0.21, "HSE06-D3(BJ)": -0.17, "rev-vdW-DF2": -0.18, "RPBE": 0.16, "ωB97M-V on a cluster": -0.17}], "agreement": {"margin": 0.03, "all methods but CCSD(T) on a cluster and RPBE and ωB97M-V on a cluster": {"on_each_member's_sign": {"agree": 9, "disagree": 0}, "on_each_pair's_order": {"agree": 6, "disagree": 0, "too_close_to_tell": 30}}, "all methods": {"on_each_member's_sign": {"agree": 0, "disagree": 9}, "on_each_pair's_order": {"agree": 0, "disagree": 9, "too_close_to_tell": 27}}, "HSE06-D3(BJ) against r²SCAN+rVV10": {"on_each_member's_sign": {"agree": 9, "disagree": 0}, "on_each_pair's_order": {"agree": 6, "disagree": 0, "too_close_to_tell": 30}, "mean_difference": 0.0233, "mean_absolute_difference_as_percent_of_the_mean_size": 12.9, "mean_absolute_difference_in_changes_between_members_as_percent_of_their_mean_size": 55.0}, "rev-vdW-DF2 against r²SCAN+rVV10": {"on_each_member's_sign": {"agree": 9, "disagree": 0}, "on_each_pair's_order": {"agree": 14, "disagree": 0, "too_close_to_tell": 22}, "mean_difference": 0.0211, "mean_absolute_difference_as_percent_of_the_mean_size": 11.7, "mean_absolute_difference_in_changes_between_members_as_percent_of_their_mean_size": 31.7}, "RPBE against r²SCAN+rVV10": {"on_each_member's_sign": {"agree": 0, "disagree": 9}, "on_each_pair's_order": {"agree": 0, "disagree": 9, "too_close_to_tell": 27}, "mean_difference": 0.297, "mean_absolute_difference_as_percent_of_the_mean_size": 163.8, "mean_absolute_difference_in_changes_between_members_as_percent_of_their_mean_size": 210.0}, "ωB97M-V on a cluster against r²SCAN+rVV10": {"on_each_member's_sign": {"agree": 9, "disagree": 0}, "on_each_pair's_order": {"agree": 6, "disagree": 0, "too_close_to_tell": 30}, "mean_difference": 0.0367, "mean_absolute_difference_as_percent_of_the_mean_size": 20.2, "mean_absolute_difference_in_changes_between_members_as_percent_of_their_mean_size": 46.7}, "CCSD(T) on a cluster against r²SCAN+rVV10": {"on_each_member's_sign": {"agree": 5, "disagree": 0}, "on_each_pair's_order": {"agree": 0, "disagree": 0, "too_close_to_tell": 10}, "mean_difference": 0.034, "mean_absolute_difference_as_percent_of_the_mean_size": 19.3, "mean_absolute_difference_in_changes_between_members_as_percent_of_their_mean_size": 68.4}}}, {"quantity": "the reaction energy, in eV", "methods_and_checks": ["Plane-wave PAW DFT on slabs in VASP 6.6.1, with no zero-point terms. A learned potential proposed the structures, r²SCAN+rVV10 converged them, and any other method is a single point on those. For five abstractions of H from silanes and germane by H or Br atoms in the gas, whose measured activation energies are 0.03 to 0.22 eV, r²SCAN+rVV10 and HSE06-D3(BJ) gave no barrier, and CCSD(T) on r²SCAN+rVV10's paths was 67% too low, so all missed our mark. These checks, and any counts of repeated searches, are from calculations in our DFT code, another code. The quickest 26 of 28 steps that were searched afresh in both codes had the same sort of outcome, though in one a search found only a part of the path. Their r²SCAN+rVV10 barriers and other energies differed by a mean 0.018 eV (under 2%), and by at most 0.05 eV but for two reaction energies (0.13 and 0.28 eV), whose searches probably found different products. The other 2 weren't compared. RPBE has no dispersion term, so can put a state that dispersion binds, as it does a large adsorbed molecule, far too high. The methods' agreement is therefore also counted without it. A value “on a cluster” is a hybrid's on the slab, corrected to the named method on a cluster that is cut from it, and so isn't independent of that hybrid's."], "members": [{"member": "4H-SiC(0001), with one H on each top Si atom; site 1; (*C)₃Si", "note": "Its own record lists a doubt.", "r²SCAN+rVV10": -1.2, "CCSD(T) on a cluster": -1.24, "HSE06-D3(BJ)": -1.1, "rev-vdW-DF2": -1.03, "RPBE": -0.96, "ωB97M-V on a cluster": -1.26}, {"member": "Ge(100)-(2×1), with one H on each dimer atom; site 1; (*Ge)₂(*GeH)Ge", "note": "Its own record lists a doubt.", "r²SCAN+rVV10": 0.59, "HSE06-D3(BJ)": 0.7, "rev-vdW-DF2": 0.69, "RPBE": 0.62, "ωB97M-V on a cluster": 0.72}, {"member": "Ge(110), with one H on each top Ge atom; site 1; (*Ge)(*GeH)₂Ge", "note": "Its own record lists a doubt.", "r²SCAN+rVV10": 0.55, "HSE06-D3(BJ)": 0.67, "rev-vdW-DF2": 0.66, "RPBE": 0.63, "ωB97M-V on a cluster": 0.68}, {"member": "Ge(111), with one H on each top Ge atom; site 1; (*Ge)₃Ge", "note": "Its own record lists a doubt.", "r²SCAN+rVV10": 0.55, "HSE06-D3(BJ)": 0.67, "rev-vdW-DF2": 0.66, "RPBE": 0.61, "ωB97M-V on a cluster": 0.68}, {"member": "Si(100)-(2×1), with one Cl on each dimer atom; site 1; (*Si)₂(*SiCl)Si", "note": "Its own record lists a doubt.", "r²SCAN+rVV10": -0.32, "CCSD(T) on a cluster": -0.24, "HSE06-D3(BJ)": -0.15, "rev-vdW-DF2": -0.22, "RPBE": -0.24, "ωB97M-V on a cluster": -0.25}, {"member": "Si(100)-(2×1), with one H on each dimer atom; site 1; (*Si)₂(*SiH)Si", "note": "Its own record lists a doubt.", "r²SCAN+rVV10": -0.38, "CCSD(T) on a cluster": -0.31, "HSE06-D3(BJ)": -0.22, "rev-vdW-DF2": -0.29, "RPBE": -0.32, "ωB97M-V on a cluster": -0.32}, {"member": "Si(110), with one H on each top Si atom; site 1; (*Si)(*SiH)₂Si", "note": "Its own record lists a doubt.", "r²SCAN+rVV10": -0.37, "CCSD(T) on a cluster": -0.3, "HSE06-D3(BJ)": -0.21, "rev-vdW-DF2": -0.28, "RPBE": -0.28, "ωB97M-V on a cluster": -0.31}, {"member": "Si(111), with one H on each top Si atom; site 1; (*Si)₃Si", "note": "Its own record lists a doubt.", "r²SCAN+rVV10": -0.38, "CCSD(T) on a cluster": -0.3, "HSE06-D3(BJ)": -0.22, "rev-vdW-DF2": -0.29, "RPBE": -0.3, "ωB97M-V on a cluster": -0.31}, {"member": "Si₀.₅Ge₀.₅(100)-(2×1), with one H on each dimer atom; site 1; (*Ge)₂(*SiH)Ge", "note": "Its own record lists a doubt.", "r²SCAN+rVV10": 0.58, "HSE06-D3(BJ)": 0.7, "rev-vdW-DF2": 0.66, "RPBE": 0.6, "ωB97M-V on a cluster": 0.72}], "agreement": {"margin": 0.03, "all methods but CCSD(T) on a cluster and RPBE and ωB97M-V on a cluster": {"on_each_member's_sign": {"agree": 9, "disagree": 0}, "on_each_pair's_order": {"agree": 27, "disagree": 0, "too_close_to_tell": 9}}, "all methods": {"on_each_member's_sign": {"agree": 9, "disagree": 0}, "on_each_pair's_order": {"agree": 27, "disagree": 0, "too_close_to_tell": 9}}, "HSE06-D3(BJ) against r²SCAN+rVV10": {"on_each_member's_sign": {"agree": 9, "disagree": 0}, "on_each_pair's_order": {"agree": 27, "disagree": 0, "too_close_to_tell": 9}, "mean_difference": 0.136, "mean_absolute_difference_as_percent_of_the_mean_size": 24.8, "mean_absolute_difference_in_changes_between_members_as_percent_of_their_mean_size": 4.3}, "rev-vdW-DF2 against r²SCAN+rVV10": {"on_each_member's_sign": {"agree": 9, "disagree": 0}, "on_each_pair's_order": {"agree": 27, "disagree": 0, "too_close_to_tell": 9}, "mean_difference": 0.104, "mean_absolute_difference_as_percent_of_the_mean_size": 19.1, "mean_absolute_difference_in_changes_between_members_as_percent_of_their_mean_size": 3.7}, "RPBE against r²SCAN+rVV10": {"on_each_member's_sign": {"agree": 9, "disagree": 0}, "on_each_pair's_order": {"agree": 27, "disagree": 0, "too_close_to_tell": 9}, "mean_difference": 0.0822, "mean_absolute_difference_as_percent_of_the_mean_size": 15.0, "mean_absolute_difference_in_changes_between_members_as_percent_of_their_mean_size": 8.7}, "ωB97M-V on a cluster against r²SCAN+rVV10": {"on_each_member's_sign": {"agree": 9, "disagree": 0}, "on_each_pair's_order": {"agree": 29, "disagree": 0, "too_close_to_tell": 7}, "mean_difference": 0.0811, "mean_absolute_difference_as_percent_of_the_mean_size": 17.3, "mean_absolute_difference_in_changes_between_members_as_percent_of_their_mean_size": 9.4}, "CCSD(T) on a cluster against r²SCAN+rVV10": {"on_each_member's_sign": {"agree": 5, "disagree": 0}, "on_each_pair's_order": {"agree": 7, "disagree": 0, "too_close_to_tell": 3}, "mean_difference": 0.052, "mean_absolute_difference_as_percent_of_the_mean_size": 12.8, "mean_absolute_difference_in_changes_between_members_as_percent_of_their_mean_size": 14.1}}}]}